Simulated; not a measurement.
{"formula": "LaMg2Ni9", "space_group": "R-3m", "property": "phonon-limited electrical resistivity", "method": {"name": "An attempt at harmonic phonons and their coupling to the electrons by linear response in r²SCAN, without spin–orbit coupling, and then at the Boltzmann equation, whose result our own script scales to the converged plasma energy", "program": "dft", "known_error": "In our tests it gave 0.35 to 1.6 times the measured resistivities of 37 compounds, and typically 0.85 times."}, "notes": ["Spin fluctuations are left out, and if they are strong here they would add to the resistivity."], "caution": "Some of these results are doubtful; see the notes after them.", "structure": {"cell": {"a": 4.866, "c": 23.522}, "sites": [["La", "3a", 0, 0, 0], ["Mg", "6c", 0, 0, 0.1451], ["Ni", "3b", 0, 0, 0.5], ["Ni", "6c", 0, 0, 0.3337], ["Ni", "18h", 0.1652, 0.8348, 0.248]], "relaxed_in": "r²SCAN", "starting_structure": "a measured one from the Crystallography Open Database"}, "values": {"resistivity_300K_microohm_cm": null}, "ground_state": {"method": "r²SCAN", "program": "dft", "energy_above_hull_meV_per_atom": 8, "magnetic_order": "ferromagnetic"}, "notes_on_the_results": {"notes": ["No value is given. The ground state has moments, which a run in PBEsol didn't keep, and this calculation is of the crystal without them.", "The run's numbers follow all the same. They may be far off.", "The DFT code relaxed the crystal again in r²SCAN, where its volume is 0.6% smaller. Linear response gave its harmonic phonons and their coupling to the electrons, on a mesh that stands for a supercell 14 Å wide. The electrons' smearing of 0.4 eV, with which the phonons were calculated, can hide a weak charge-density wave. For the sums over the Fermi surface, the phonons and their coupling were interpolated onto a much denser mesh.", "By the Boltzmann equation, phonons give a perfect crystal 38.0 μΩ cm at 300 K, as the inverse of its mean conductivity. It is 30.7 in the plane of a and b, and 72.3 along c.", "Carriers, in r²SCAN: a plasma energy of 3.03 eV, 1.13 states per eV per atom at the Fermi level, and a root mean square speed of 0.20 × 10⁶ m/s. The plasma energy is a root mean square over directions. It is 3.35 in the plane of a and b, and 2.25 along c. The density of states is averaged over much less than 0.1 eV, and a mean over that range differs from it.", "Scattering: λ = 0.28, and λ_tr = 0.32 with each collision counted by how much it turns the current. Half of λ_tr comes from phonons under 17.7 meV. The lifetime, by Drude's formula, is 14.0 fs.", "In μΩ cm, the resistivity is 1207 λ_tr over the square of the plasma energy in eV, times 0.95 for how fully 300 K excites the phonons, and times 0.96 for the rest: the current favours the states that scatter least, and the bands change within kT of the Fermi level. With only the temperature and the phonons' excitation changed, as in Ziman's formula, it rises by 0.364% per K at 300 K, and falls to 5.75 μΩ cm at 77 K, where that formula errs high. Half of the resistivity at 77 K comes from phonons under 15.3 meV.", "The mean free path, weighted by the current, is 3.69 nm. A square wire 8 nm wide along a, the best of three directions at right angles, would have 40.3 μΩ cm, if its walls scatter every electron diffusely. Wires in other directions may differ: in our two tests on cubic metals, they gave up to 7% more in NiAl, and about twice as much in ReO₃.", "By Drude's formula, the resistivity is scaled from the plasma energy on the Fermi surface's mesh to the converged one. The mean free path isn't scaled, and its change with the mesh isn't given. With an eighth of the points on the mesh for the Fermi surface, the resistivity comes out 4% lower, and changes by up to 4% along single directions, and the wire's differs by 3%. The full mesh's density of states is within 3% of the converged one. The phonons' own mesh wasn't refined. At q = (0, 0, 1.5) and q = (0.5, 0, 0.5) in the reciprocal axes of the cell that is given, where a distortion would double the primitive cell, the phonons are merely interpolated, so an instability there could be missed.", "The remaining notes are on the crystal's structure and ground state.", "DFT often gives a metal weak moments that the real one lacks, so this one's may not be real."]}, "run_times": {"this_property": ["r²SCAN single point, 2 runs (12 atoms): 6 s (64 k-points) and 20 s (500 k-points) on 4 vCPUs (AMD EPYC).", "r²SCAN relaxation (12 atoms, 256 k-points, 6 steps): 8 s on 16 vCPUs (AMD EPYC).", "r²SCAN DFPT electron–phonon coupling with its ground state, Boltzmann resistivity and Eliashberg equations (12 atoms, 128 k-points, 16-point q-mesh, 3,456-point fine k- and q-mesh): 20 min on 60 vCPUs (Intel Xeon).", "Together these used 20 vCPU-hours."]}}